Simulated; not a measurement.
{"material": "amorphous C₇₁H₂₃Si₆ at 2.250 g/cm³", "family": "covalent amorphous films", "design": {"base": "C", "second": "H", "second_percent": 23, "third": "Si", "third_percent": 6, "fourth": null, "fourth_percent": 0, "packing": 80}, "nominal_atomic_percent": {"C": 71.0, "H": 23.0, "Si": 6.0}, "method": "Learned potentials (NEPs) cooled 6 melts of about 121 atoms (starting temperature 4000 K) at 8.8 to 140 K/ps, at the design's density. Of several coolings of each, the amorphous one of lowest energy was annealed by the learned potential PET-MAD. The amorphous ones were 6 from NEP89. r²SCAN+rVV10 then relaxed each glass's atoms at 0 K. Springs hindered gas molecules from forming while it was hot, and where there is Si they also hinder any O from bonding to C or H. The density is an input. So fast a quench leaves far more dangling bonds than a real film has, and the composition may really crystallise or unmix. VASP then calculated the cells in r²SCAN+rVV10 at one k-point, without spin. A cell counts as relaxed if no force is over 0.15 eV/Å. A learned potential proposes how the ions follow a strain or a field, and directions in which it slides are pinned. That can leave one cell's modulus a fifth too high. The moduli are Voigt's averages, an upper bound. Neighbours are counted within 0.4 Å of the sum of their covalent radii but not across four-membered rings, and their means are over the atoms other than hydrogen. The mean bond length averages each kind of bond's median, and leaves out bonds to hydrogen. The formation energy is from the elements' crystals and molecules, whose runs had their own cutoff and k-meshes, with no correction. The electrons' responses are plain r²SCAN's. The spectrum is of independent electrons on a finer mesh, with the empty bands raised by HSE06's shift. The index is at 633 nm, from ε∞ in a finite field, with that spectrum's dispersion. A defect's absorption can pull a cell's index below √ε∞.", "check_against_measurements": {"summary": "Against measurements on deposited films, at their measured densities, this method's mean error, and its root-mean-square error in a change, were: Young's modulus 15% high and 31% (9 cases, and 4 with no value); index 31% high and 76% (10 cases, and 7 with no value); dielectric constant κ 4% low and 23% (13 cases, and 1 with no value). Over amorphous materials of all sorts, they were 1% high and 2% for 50 bond lengths, and 1% high and 13% for 53 coordination numbers. The index did no better than predicting no change. No formation energy or thermal conductivity was compared.", "properties": {"Young's modulus": {"bar": "missed, with an error in a change of 31%, against a bar of 22% and 143% for predicting no change", "least_change_taken_as_resolved": "37%"}, "dielectric constant κ": {"bar": "missed, with an error in a change of 23%, against a bar of 15% and 40% for predicting no change", "least_change_taken_as_resolved": "27%"}, "mean bond length": {"bar": "missed, with an error in a change of 2.7% among films, against a bar of 2% and 22% for predicting no change", "least_change_taken_as_resolved": "4%"}, "mean coordination number": {"bar": "missed, with an error in a change of 13% (15% among films), against a bar of 10% and 69% for predicting no change", "least_change_taken_as_resolved": "17%"}}, "failed": {"refractive index": "an error in a change of 76%, against a bar of 3.5% and 18% for predicting no change"}}, "density_g_per_cm3": {"mean": 2.25, "standard_error": 0.0, "cells": 6}, "youngs_modulus_gpa": {"mean": 214.059, "standard_error": 8.927, "cells": 6}, "mean_coordination": {"mean": 3.364, "standard_error": 0.022, "cells": 6}, "mean_bond_length_angstrom": {"mean": 1.542, "standard_error": 0.011, "cells": 6}, "formation_energy_ev_per_atom": {"mean": 0.34, "standard_error": 0.009, "cells": 6}, "pressure_gpa": {"mean": 5.769, "standard_error": 1.252, "cells": 6}, "reuss_lower_bound_on_youngs_modulus_gpa": 175.476, "neighbours": {"C": {"C": {"number": 2.75, "median_distance_angstrom": 1.455}, "H": {"number": 0.315, "median_distance_angstrom": 1.089}, "Si": {"number": 0.244, "median_distance_angstrom": 1.893}}, "H": {"C": {"number": 0.97, "median_distance_angstrom": 1.089}, "Si": {"number": 0.03, "median_distance_angstrom": 1.477}}, "Si": {"C": {"number": 2.93, "median_distance_angstrom": 1.893}, "H": {"number": 0.116, "median_distance_angstrom": 1.477}, "Si": {"number": 0.977, "median_distance_angstrom": 2.358}}}, "notes_on_the_results": {"remarks": ["Cell 1 gave no response to a field. The electrons didn't reach self-consistency.", "Cell 2 gave no response to a field. Its ε∞ was very uneven or far too large, as a level in the gap can make it, and is left out.", "Cell 3 gave no response to a field. Its ε∞ was very uneven or far too large, as a level in the gap can make it, and is left out.", "Cell 4 gave no response to a field. Its gap in r²SCAN is under 0.25 eV, which is too narrow for a finite field.", "HSE06's highest filled and lowest empty levels at Γ, which may be a defect's, lie 0.20, 0.59, 0.72, 0.51 eV apart in the cells. It puts the six levels on each side of the gap 0.52 eV further apart, on average, than r²SCAN does."]}, "run_times": ["melt and quenches on learned NEPs in LAMMPS, and an anneal on PET-MAD-S 1.6, 6 runs (121 to 123 atoms): 4,320 to 5,576 s each on 4 vCPUs (AMD EPYC, Intel Xeon).", "r²SCAN+rVV10 relaxation in VASP, 6 runs (121 to 123 atoms): 427 to 1,434 s each on 16 vCPUs (AMD EPYC, Intel Xeon).", "r²SCAN response to a field in VASP, with no result, 2 runs: 63 to 6,301 s each on 16 vCPUs (AMD EPYC).", "r²SCAN+rVV10 elastic constants in VASP, 6 runs (121 to 123 atoms): 562 to 1,397 s each on 16 vCPUs (AMD EPYC, Intel Xeon).", "HSE06 levels in VASP, 4 runs (121 to 123 atoms): 79 to 724 s each on 16 vCPUs (AMD EPYC).", "r²SCAN optical spectrum in VASP, 4 runs (121 to 123 atoms): 326 to 472 s each on 16 vCPUs (AMD EPYC).", "r²SCAN response to a field in VASP, 2 runs (121 to 123 atoms): 2,154 to 2,596 s each on 16 vCPUs (AMD EPYC).", "r²SCAN+rVV10 force constants in VASP, 2 runs (121 to 123 atoms): 418 to 450 s each on 16 vCPUs (AMD EPYC, Intel Xeon)."]}